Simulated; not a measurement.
{"formula": "Sr2YCoO6", "space_group": "I4/mmm", "property": "band gap", "method": {"name": "HSE06, without phonons or spin–orbit coupling", "program": "dft", "known_error": "In our tests on 44 magnetic insulators of 3d metals, HSE06 missed the measured gap, mostly an edge of absorption, by 0.7 eV on average, and was usually too wide."}, "notes": ["Whether the gap is direct is judged in the zone of the magnetic cell, which is twice as large as the crystal's primitive cell and folds its bands.", "The remaining notes are on the crystal's structure and ground state.", "r²SCAN+U can choose the wrong magnetic order, or give one to a crystal that really has none."], "structure": {"cell": {"a": 5.716, "c": 7.912}, "sites": [["Sr", "4d", 0, 0.5, 0.25], ["Y", "2a", 0, 0, 0], ["Co", "2b", 0, 0, 0.5], ["O", "4e", 0, 0, 0.2754], ["O", "8h", 0.2677, 0.2677, 0]], "relaxed_in": "r²SCAN+U (U = 2.3 eV on Co)", "starting_structure": "a calculated one from the Materials Project"}, "values": {"band_gap_eV": 1.84, "gap_type": "direct", "least_direct_gap_eV": 1.84, "sizes_of_the_largest_moments_within_atomic_spheres_μB": {"Co": 1.76, "O": 0.1}}, "ground_state": {"method": "r²SCAN+U", "program": "dft", "energy_above_hull_meV_per_atom": 106, "band_gap_eV": 0.71, "magnetic_order": "antiferromagnetic"}, "run_times": {"this_property": ["HSE06 single point with band energies (20 atoms, 32 k-points, bands at 3 k-points, spin-polarised): 36 s on 16 vCPUs (AMD EPYC)."]}}